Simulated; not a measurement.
{"formula": "WB2", "space_group": "P6_3/mmc", "property": "barrier to an atom's migration", "of": {"atom": "B", "mechanism": "interstitial", "path": "the easiest"}, "method": {"name": "r²SCAN in a supercell, on paths from nudged elastic bands in the learned potential PET-OMat", "program": "The DFT code, with UPET 0.3.1 and ASE 3.30 for the paths"}, "notes": ["The barrier is the least energy, above the lowest form of one isolated interstitial, at which the hops that were found join into an endless path. The energy to make the interstitial, its binding to other defects, and zero-point motion are left out.", "The potential's own figures, the hops' lengths and the size corrections come from structures that the learned potential PET-OMat relaxed and DFT didn't. The potential was trained on PBE.", "Each energy has its own size correction, for the strain between the defect and its periodic copies, which the potential finds in a cell of 324 atoms.", "Within one search, any second potential only recalculates the energies, with no atom moved, and its figures aren't given here.", "The search follows a limited number of forms and hops, and can miss a lower path.", "Fixed settings of the search for hops, unless a run says otherwise: BFGS relaxes the defect's forms to 0.015 eV/Å or for 150 steps, whichever comes first. Each hop is first relaxed halfway along, in up to 5 of the roomiest ways past the atoms in between. Only hops that may bear on a barrier, and a few more, get a band, by one of those ways. Another way gets one only if its middle lies below that band's top, so a lower way can be missed. A band starts with 5 to 9 images between its ends, and has springs of 1 eV/Å² and the improved tangent. FIRE moves it to 0.3 eV/Å or for 25 steps, and then, with its top image climbing and looser limits for the others, to 0.04 eV/Å or for 80 steps. A band that passes a resting place is split there. A top image that hasn't settled is then moved on its own, by BFGS. A hop is given up if its ends relax to other places, if over 0.12 eV/Å is left on its top image, or if an atom jumps over 2.2 Å between images. In a larger cell BFGS relaxes each form and saddle to 0.01 eV/Å or for 110 steps, with a saddle kept from moving along its band. Any band still running 120 minutes into the search is stopped, and so is any relaxation at 180 minutes.", "Fixed settings of DFT's correction of a hop: it takes up to 10 quasi-Newton steps, which start from the potential's force constants and move no atom over 0.2 Å. They end once the next is predicted to change the energy by under 0.02 eV, or 0.06 after the last that is allowed, and that change is added. A saddle whose first forces reach 0.15 eV/Å (rms) is also tested by a step off it, if any step is left.", "The values leave out spin–orbit coupling.", "The remaining notes are on the crystal's structure and ground state.", "A real form can lie above another if it is made at high pressure or temperature. DFT can also misrank two forms, as r²SCAN puts rutile above anatase, and hcp Co above bcc."], "caution": "Some of these results are doubtful; see the notes after them.", "structure": {"cell": {"a": 3.01, "c": 13.971}, "sites": [["W", "4f", "1/3", "2/3", 0.6354], ["B", "2b", 0, 0, 0.25], ["B", "2c", "1/3", "2/3", 0.25], ["B", "4f", "1/3", "2/3", 0.0232]], "relaxed_in": "r²SCAN", "starting_structure": "a measured one from the Crystallography Open Database"}, "values": {"barrier_eV": 1.37, "path_crosses_the_crystal": "in the ab plane", "hops_calculated_in_DFT": [{"between": "two like interstitial sites", "atoms_move_by_Å": [1.74, 1.74], "saddle_above_the_lowest_form_eV": 1.37}], "neighbours_of_the_atom_that_moves_farthest": {"at_the_limiting_saddle": "3 B at 1.67 to 1.83 Å and 3 W at 2.20 to 2.28 Å", "nearest_other_atom_there": "B at 2.26 Å", "nearest_B_when_it_is_on_its_lattice_site": "3 at 1.85 Å"}, "size_correction_in_the_barrier_eV": -0.03, "by_the_learned_potential_alone": {"barrier_eV": 1.01, "energies_along_the_limiting_hop_without_size_correction_eV": [0.0, 0.27, 0.8, 1.05, 0.76, 0.24, 0.0], "limiting_hop_bows_by_Å": 0.1}}, "ground_state": {"method": "r²SCAN", "program": "dft", "energy_above_hull_meV_per_atom": 34, "magnetic_order": "none"}, "notes_on_the_results": {"notes": ["The supercell has 108 atoms and repeats every 9.0 Å, with the crystal's lattice held. The interstitial is neutral, since the crystal is a metal. PET-MAD was tried first, but didn't reach the saddle of a hop that might decide the barrier.", "As the potential relaxes it, without DFT, the interstitial is at (0.00, 0.00, 0.02), with 6 B at 1.81 to 1.91 Å and 3 W at 2.35 Å.", "As the potential relaxes it, the interstitial has equivalent places 0.7 Å apart, which the search counts as one. No saddle was sought for the step between them, so if the path needs that step, the barrier may be higher.", "On the potential's interstitial and saddle, r²SCAN found forces of 0.10 eV/Å (rms). Relaxing them in r²SCAN moved atoms by up to 0.17 Å. That took 1 step for the interstitial and 1 step for the saddle.", "Of 9 candidate hops, the potential has a finished band for 5. Those with no finished band include one in which 2 atoms move, by 5.17 and 4.70 Å, whose roughly relaxed middle lies at 2.77 eV.", "No barrier is given for all three directions, since the search in the learned potential failed to reach the saddle of a hop that may decide the barrier, and a second search, in PET-OMat, gave no sound path either.", "The remaining notes are on the crystal's structure and ground state.", "The crystal lies 34 meV per atom above another structure of this formula, one from our own calculations in space group P6_3/mmc too but with its atoms arranged differently."]}, "run_times": {"this_property": ["The learned potential PET-MAD, relaxations and nudged elastic bands for an interstitial's hops, then single points of the smaller cell in PET-OMat (109 atoms, at least 6 paths, minima and saddles relaxed again with 325 atoms): 79 min on 16 vCPUs (AMD EPYC).", "The learned potential PET-OMat, relaxations and nudged elastic bands for an interstitial's hops, then single points of the smaller cell in PET-MAD (109 atoms, at least 5 paths, minima and saddles relaxed again with 325 atoms): 54 min on 16 vCPUs (AMD EPYC).", "The learned potential PET-OMat, finite-difference Hessian to precondition DFT's steps, 2 runs (109 atoms): 77 to 78 s each on 4 vCPUs (Intel Xeon).", "r²SCAN single point, 4 runs (109 atoms, 75 k-points): 59 s to 2.4 min each on 16 vCPUs (AMD EPYC), summing to 6.6 min.", "Together these used 37 vCPU-hours."]}}